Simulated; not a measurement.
{"formula": "Mn2Au8Al", "space_group": "C2/m", "property": "Mössbauer parameters", "of": {"nucleus": "197Au"}, "method": {"name": "r²SCAN", "program": "dft", "known_error": "Those of linear gold(I) were 11 to 38% too small, and those of square-planar gold(III) up to 1.9 mm/s off, most of all where the measured one is near zero. These runs use the DFT code's usual PAW data, as the ground state did."}, "notes": ["The hyperfine field rests on the calculated magnetic order, leaves out its orbital and dipolar parts, which can be as large, and isn't given as a value. It has hardly been tested at this nucleus, and may be several times off.", "Spin–orbit coupling is left out, which can move the gradients at and beside Au. In our tests it moved some heavy elements' by next to nothing, and Bi's in Bi₂Se₃ by over half.", "The gradients are those of the magnetic state, whose order, uneven filling of the orbitals or slight distortion can give a site a gradient or an asymmetry that the structure's symmetry forbids.", "The remaining notes are on the crystal's structure and ground state.", "r²SCAN can give a metal moments that are too large, or that the real one lacks, and can choose the wrong order."], "caution": "The crystal's structure or ground state is in some doubt; see the notes after the results.", "structure": {"cell": {"a": 14.484, "b": 4.169, "c": 6.403, "beta": 106.43}, "sites": [["Mn", "4i", 0.2791, 0, 0.3562], ["Au", "4i", 0.0976, 0, 0.4417], ["Au", "4i", 0.1752, 0, 0.9087], ["Au", "4i", 0.3539, 0, 0.8068], ["Au", "4i", 0.4593, 0, 0.2656], ["Al", "2a", 0, 0, 0]], "relaxed_in": "r²SCAN", "starting_structure": "a calculated one from the Alexandria database"}, "values": {"sites": {"Au1": {"isomer_shift_mm_per_s": null, "quadrupole_splitting_mm_per_s": 0.85, "Vzz_1e21_V_per_m2": 7.56, "asymmetry": 0.63, "Vzz_axis": "at 60° to its shortest bond (to Al)", "contact_hyperfine_field_T": null}, "Au2": {"isomer_shift_mm_per_s": null, "quadrupole_splitting_mm_per_s": 0.26, "Vzz_1e21_V_per_m2": 2.41, "asymmetry": 0.24, "Vzz_axis": "at 60° to its shortest bond (to Al)", "contact_hyperfine_field_T": null}, "Au3": {"isomer_shift_mm_per_s": null, "quadrupole_splitting_mm_per_s": -1.03, "Vzz_1e21_V_per_m2": -8.88, "asymmetry": 0.78, "Vzz_axis": "at 54° to its shortest bond (to Mn)", "contact_hyperfine_field_T": null}, "Au4": {"isomer_shift_mm_per_s": null, "quadrupole_splitting_mm_per_s": -0.74, "Vzz_1e21_V_per_m2": -6.5, "asymmetry": 0.65, "Vzz_axis": "at 48° to its shortest bond (to Mn)", "contact_hyperfine_field_T": null}}}, "ground_state": {"method": "r²SCAN", "program": "dft", "energy_above_hull_meV_per_atom": 34, "magnetic_order": "antiferromagnetic"}, "notes_on_the_results": {"notes": ["The parameters are for atoms at rest. Velocities are for the γ ray of 77.3 keV. The splitting has the sign of eQVzz, for the ground level's tabulated quadrupole moment Q of +547 mb (Stone, IAEA, INDC(NDS)-0833, 2021). A site's number counts its element's sites in the structure's order.", "At Au1 the isomer shift comes out as +1.41 mm/s.", "At Au1 the calculation gives a contact hyperfine field of size 34.9 T.", "At Au2 the isomer shift comes out as +0.98 mm/s.", "At Au2 the calculation gives a contact hyperfine field of size 71.8 T.", "At Au3 the isomer shift comes out as +1.32 mm/s.", "At Au3 the calculation gives a contact hyperfine field of size 1.0 T.", "At Au4 the isomer shift comes out as +0.72 mm/s.", "At Au4 the calculation gives a contact hyperfine field of size 28.0 T.", "By Löwdin's projections in the DFT code, Au1's d orbitals hold 9.72 electrons, and dxy + dx²−y² − (dxz + dyz)/2 − dz² is 0.00, with z along the axis of Vzz; Au3's d orbitals hold 9.71 electrons, and dxy + dx²−y² − (dxz + dyz)/2 − dz² is −0.01, with z along the axis of Vzz; Au4's d orbitals hold 9.73 electrons, and dxy + dx²−y² − (dxz + dyz)/2 − dz² is −0.02, with z along the axis of Vzz. These counts move charge from anions to cations, so they compare only between sites with like neighbours, and to about 0.03 electron. A positive imbalance makes Vzz more positive, but uneven p orbitals, which aren't counted, often outweigh it.", "The isomer shift is against a source in Pt, from the density at the nucleus by a straight line that is fitted to the measured shifts of 12 sites. It misses those by nearly a fifth of their range, so the shift isn't given as a value.", "The remaining notes are on the crystal's structure and ground state.", "Against the structure on which the magnetic orders were first compared, the lowest one's relaxation strains the crystal by up to 1.4% and shifts atoms by up to 0.12 Å."]}, "run_times": {"this_property": ["r²SCAN single point with electric field gradients (22 atoms, 576 k-points, spin-polarised): 5.3 min on 16 vCPUs (Intel Xeon).", "r²SCAN single point with electric field gradients on a coarser k-mesh as a check (22 atoms, 240 k-points, spin-polarised): 1.9 min on 16 vCPUs (Intel Xeon).", "r²SCAN single point (22 atoms, 288 k-points, spin-polarised): 86 s on 16 vCPUs (AMD EPYC).", "Together these used 2.3 vCPU-hours."]}}